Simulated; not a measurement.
{"formula": "Y8GeP3Te4", "space_group": "R-3m", "property": "Bader charges", "method": {"name": "r²SCAN+rVV10, with Bader's analysis of the density", "program": "our DFT code", "known_error": "In our tests on over 100 crystals, our DFT code's and VASP's mean charges of an element differed by 0.01 e in the median, and by about 0.3 e at most, in perchlorates, where our DFT code's match a calculation with all the electrons."}, "notes": ["A Bader charge is not an oxidation state: in a salt it's usually smaller, and in an alloy it also counts how the atoms share the space.", "Our own script averages the atoms' charges, and gives any maximum of the density on a bond between two like atoms of a non-metal or metalloid to those atoms.", "Electrons between the atoms, as in an electride, count as an atom's unless the density has a maximum there.", "The values leave out spin–orbit coupling."], "structure": {"cell": {"a": 8.277, "c": 21.089}, "sites": [["Y", "6c", 0, 0, 0.2627], ["Y", "18h", 0.1659, 0.8341, 0.5951], ["Ge", "3a", 0, 0, 0], ["P", "9e", 0.5, 0, 0], ["Te", "3b", 0, 0, 0.5], ["Te", "9d", 0.5, 0, 0.5]], "relaxed_in": "r²SCAN+rVV10", "starting_structure": "a calculated one from the Alexandria database"}, "values": {"mean_charges_e": {"Y": 1.75, "Ge": -2.16, "P": -2.05, "Te": -1.41}, "mean_basin_volumes_Å3": {"Y": 16.1, "Ge": 34.3, "P": 32.0, "Te": 39.5}}, "ground_state": {"method": "r²SCAN+rVV10", "program": "our DFT code", "energy_above_hull_meV_per_atom": 9, "magnetic_order": "none"}, "run_times": {"this_property": ["Our DFT code, r²SCAN+rVV10 single point with Bader charges (16 atoms, 8×8×8 k-mesh): 22 s on 16 vCPUs (AMD EPYC)."]}}